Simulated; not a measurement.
{"formula": "ScAl3N4", "space_group": "Cm", "property": "point defect", "of": {"defect": "interstitial Al"}, "method": {"name": "HSE06 supercell at one k-point, with the atoms held where r²SCAN left them after a search in PBEsol, and corrected for its size", "program": "VASP 6.6.1, with our DFT code for the band gap and the permittivities, and pydefect 0.10.1 for the correction", "known_error": "This sort of defect wasn't checked systematically, but donors' levels deeper than 0.1 eV were 0.3 eV from measured ones on average, and anion vacancies' 0.5 eV."}, "notes": ["Charges from +3 to −3 were calculated, in a supercell of 72 atoms whose images lie 9.6 Å apart. There, at one mean-value k-point, away from Γ, VASP relaxed 27 defect structures with PBEsol, and then, with r²SCAN, the best at each charge that the defect held. A relaxation stops, often at its first step in the second functional, once it is predicted to gain under 4 meV more in the first or 8 meV in the second, and that gain is counted. One that runs out of steps may have up to 50 meV left. The size correction (after Kumagai and Oba) uses a static permittivity of 9.0 to 10.9 by axis.", "VASP then ran HSE06 on six of the defect's structures and on the perfect cell, with the atoms held. Those are the states that were stable in r²SCAN or might become so, and the hybrid hasn't tested any other charge. The valence-band top is the perfect cell's highest level, moved by r²SCAN's step from its k-point to the true top, and the gap of 5.0 eV is HSE06's by our DFT code.", "Each charge's spin was chosen in PBEsol, at a k-point that splits degenerate levels, so a higher one may be the true one. Only its likeliest places were calculated, so a lower one may have been missed. Only the nearest neighbours are listed, so longer bonds may be left out.", "The remaining notes are on the crystal's structure and ground state.", "The gap in r²SCAN is typically 20 to 30% too narrow, by our tests."], "caution": "Some of these results are doubtful; see the notes after them.", "structure": {"cell": {"a": 11.564, "b": 3.205, "c": 5.596, "beta": 118.94}, "sites": [["Sc", "2a", 0, 0, 0], ["Al", "2a", 0.2402, 0, 0.8994], ["Al", "2a", 0.4946, 0, 0.4882], ["Al", "2a", 0.7479, 0, 0.4151], ["N", "2a", 0.052, 0, 0.6956], ["N", "2a", 0.3007, 0, 0.2941], ["N", "2a", 0.5628, 0, 0.2479], ["N", "2a", 0.7946, 0, 0.7943]], "relaxed_in": "r²SCAN", "starting_structure": "an ordered model of a disordered alloy, made by putting other elements into a structure from the Materials Project or the Crystallography Open Database and relaxing it with the learned potential PET-OMat"}, "values": {"host_band_gap_eV": 5.03, "stable_charges": [3, 2, 1, 0, -1], "transition_levels": [{"charges": "+3/+2", "above_valence_band_eV": 2.88, "below_conduction_band_eV": 2.14}, {"charges": "+2/+1", "above_valence_band_eV": 3.8, "below_conduction_band_eV": 1.23}, {"charges": "+1/0", "above_valence_band_eV": 4.11, "below_conduction_band_eV": 0.92}, {"charges": "0/-1", "above_valence_band_eV": 4.83, "below_conduction_band_eV": 0.2}]}, "ground_state": {"method": "r²SCAN", "program": "our DFT code", "energy_above_hull_meV_per_atom": 157, "magnetic_order": "none"}, "notes_on_the_results": {"notes": ["As the Fermi level rises through the gap, the defect's charge goes from +3 to +2, then +1, then 0, then −1. (+3/+2) lies 2.88 eV above the valence-band top and 2.14 eV below the conduction-band bottom. (+2/+1) lies 3.80 eV above the valence-band top and 1.23 eV below the conduction-band bottom. (+1/0) lies 4.11 eV above the valence-band top and 0.92 eV below the conduction-band bottom. (0/−1) lies 4.83 eV above the valence-band top and 0.20 eV below the conduction-band bottom.", "At a charge of +3, it has 4 N at 1.87 to 1.93 Å, and one Sc atom has moved 2.8 Å away from it. At a charge of +2, with one unpaired electron and 57% of the atoms' spin on one Sc, it has 4 N at 1.88 to 1.93 Å, and one Sc atom has moved 2.9 Å away from it. At a charge of +1, it has 4 N at 1.85 to 1.91 Å, and one Sc atom has moved 2.3 Å away from it. At a charge of 0, with one unpaired electron and 56% of the atoms' spin on two Sc, it has 4 N at 1.84 to 1.91 Å, and one Sc atom has moved 2.3 Å away from it. At a charge of −1, it has 4 N at 1.84 to 1.92 Å, and one Sc atom has moved 2.3 Å away from it.", "Where this defect's charge is +3, +2, +1, −1 or −2, an atom has left its site, or a carrier lies some way off, so the defect has no clear centre. The size correction's point charge is then put at whichever of several places, among the defect's parts, makes the correction largest. One point charge describes so extended a defect only roughly, so those energies and their levels are less sure.", "At charges of +3, +1 and −1, six of the structures began with this Al exchanged with a nearby Sc. Low-lying results were relaxed at neighbouring charges too. The promising ones were relaxed with r²SCAN too, and were to count only where they lay over 0.05 eV below the best other structure. In VASP's runs with r²SCAN, those led to a lower structure than the rest of the search did, by 0.65 eV at +3, 1.21 eV at +2, 1.36 eV at +1, 0.62 eV at 0 and 1.97 eV at −1. Only those structures led to a state that holds a charge of −2. At +3, +2, +1, 0, −1 and −2 this Al has taken the place of one Sc, and lies 0.08 to 0.40 Å from that site. So the defect is there really Al on Sc's site, with an interstitial Sc 2.52 to 2.90 Å away. At +3 that Sc has 5 N at 2.00 to 2.25 Å. No barrier between the forms was calculated, so a higher one may persist, with other levels. Once this Al has the site of one Sc, and that atom lies about 3.4 Å away or more, the two are taken as separate defects, and aren't counted here. Those may together cost less.", "In the study in r²SCAN, the last electron at a charge of −1 is bound hardly more deeply, if at all, than one that traps itself in the perfect crystal, which gains 0.18 eV with its self-interaction avoided. So it may belong or pass to the host, and that charge may not be stable. HSE06 often makes so wide a gap too narrow, by a few tenths of an eV or, in the widest, by over 2 eV, so levels may lie further from one edge or both than is given, and one just inside the true gap may be missed."]}, "run_times": {"this_property": ["Our DFT code, r²SCAN single point (8 atoms, 96 k-points): 5 s on 4 vCPUs (AMD EPYC).", "Our DFT code, HSE06 single point with band energies (8 atoms, 72 k-points, bands at 6 k-points): 33 s on 16 vCPUs (AMD EPYC).", "Our DFT code, r²SCAN single point with band energies (8 atoms, 225 k-points, bands at 4 k-points): 9 s on 4 vCPUs (AMD EPYC).", "Our DFT code, r²SCAN DFPT Γ-point phonons, permittivity and Born charges with their ground state (8 atoms, 96 k-points, further k-points of its own for the field's response): 12 s on 16 vCPUs (AMD EPYC).", "pydefect, finite-size charge corrections, 38 runs: 2 to 5 s each on 4 vCPUs, summing to 1.8 min.", "Its runs, timed or not, include those on the perfect crystal, and the semilocal search for the defect's structures."]}}